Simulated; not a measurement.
{"material": "Pt(001) on YPO₄(100) (zircon structure)", "family": "metal films on oxides and halides", "design": {"metal": "Pt(001)", "substrate": "YPO4(100)"}, "interface": "Pt(001) on YPO₄(100) (zircon structure)", "metal_structure": "fcc", "model": "A clean film on a clean face, at 0 K. It is strained to a common cell with at least six of its atoms to a layer, and never to a smaller one or a multiple of that, even where the two lattices match, so it usually meets the face at many different sites. The work of adhesion is the work to part them, or twice the metal's surface energy if that is less. The contact angle follows from it by the Young–Dupré equation.", "method": "r²SCAN+rVV10 with PAW at 450 eV, in the DFT code. The learned potential PET-MAD searched for the face's reconstruction and the film's placing, and DFT relaxed the lowest that it found, with the ceramic's lower half held and the film's outer layers rigid. There is no dipole correction. Each material's crystal and surface energy, and an insulator's band edges, were calculated once beforehand, and aren't among this design's timed runs.", "check_against_measurements": {"summary": "The work of adhesion was compared with published wetting, mostly read at second hand (Harding 1970, Ogino 1973, Li 1992, Gladkikh 2015, and others). Nearly all is of liquid drops, whose works were divided by 0.78, the median ratio of the liquids' measured tensions to the calculated surface energies. On 46 pairs, changes were 0.73 J/m² off, against 0.84 for predicting none, but changes of substrate alone were no better than predicting none, and Fe, Co and Ni on silica came out about 1 J/m² too low. So the least change is supported only for a change of metal. A single contact angle, fitted to all pairs, does better, at 0.60. Pairs that reacted in the laboratory were left out, though some are allowed here, such as Ti on MgO. The angle was not scored, and the height and the barrier are unchecked. Three pairs that were found later, on Y₂O₃ and BaTiO₃, were missed by 0.4 to 0.6 J/m², and leave those figures nearly as they are. Only 16 of the listed crystals were compared, so the rest are unchecked, as are films of Sb, Bi and compounds.", "properties": {"work of adhesion": {"bar": "missed, with an error in a change of 0.73 J/m² where at most 0.45 was allowed, and 73% of signs right where 80% were needed", "least_change_taken_as_resolved": "0.8 J/m²"}}, "failed": {"a work of adhesion's change between two substrates": "an error in a change of 0.68 J/m², against a bar of 0.45 and 0.60 for predicting no change"}}, "work_of_adhesion_J_per_m2": 0.89, "work_to_part_J_per_m2": 0.89, "work_to_part_before_sides_relax_J_per_m2": 1.19, "work_to_part_by_PET_MAD_J_per_m2": 0.39, "given_back_as_sides_relax_J_per_m2": {"film": 0.05, "ceramic": 0.25}, "contact_angle_degrees": 130, "metal_surface_energy_J_per_m2": 2.5, "ceramic_surface_energy_mean_of_both_faces_J_per_m2": 0.93, "first_layer_above_highest_ceramic_atom_angstrom": 1.96, "first_layer_to_nearest_ceramic_atom": {"Pt–O": {"least_angstrom": 2.14, "mean_angstrom": 2.74, "film_atoms": 16, "film_atoms_near_the_least": 6, "near_means_within_angstrom": 0.35}, "Pt–P": {"least_angstrom": 3.2, "mean_angstrom": 3.78, "film_atoms": 16, "film_atoms_near_the_least": 6, "near_means_within_angstrom": 0.35}, "Pt–Y": {"least_angstrom": 3.12, "mean_angstrom": 3.67, "film_atoms": 16, "film_atoms_near_the_least": 8, "near_means_within_angstrom": 0.35}}, "in_the_top_angstrom_of_a_cell_of_the_bare_face": "2 O", "area_angstrom2": 124.2, "film_principal_strains": [0.0542, -0.0447], "angle_as_laid_between_film_shortest_in_plane_bond_and_face_shortest_repeat_degrees": 18.1, "k_mesh": [3, 2, 1], "electron_barrier_with_HSE06_edges_eV": 4.56, "ceramic_HSE06_gap_on_its_mesh_eV": 7.91, "barrier_range_over_the_middle_atoms_eV": 0.2, "barrier_definition": "The bulk's HSE06 conduction edge, lined up on the electrostatic potential at the slab's middle atoms, less the slab's r²SCAN+rVV10 Fermi level. The range is the span of those atoms' line-ups. That span is between single sites of a thin, relaxed slab, and isn't the mean's error. In 173 test designs the innermost atoms alone moved the mean by at most about 0.25 eV.", "bulk_HSE06_and_r2SCAN_edges_seconds_on_16_CPUs": 46, "crystals": ["YPO₄ is indexed in I41/amd, with a = 6.876 Å, c = 6.019 Å, as DFT relaxed it. It started from the Crystallography Open Database's entry 1530427, which PET-MAD relaxed first."], "structure_relaxed_by_PET_MAD": {"cell_angstrom": [[6.019, 6.876, 0.0], [-12.038, 6.876, 0.0], [0.0, 0.0, 28.162]], "elements": ["O", "O", "O", "O", "O", "O", "P", "P", "P", "O", "O", "O", "O", "O", "O", "O", "O", "O", "Y", "Y", "Y", "Y", "Y", "Y", "P", "P", "P", "O", "O", "O", "O", "O", "O", "O", "O", "O", "O", "O", "O", "O", "O", "O", "P", "P", "P", "O", "O", "O", "O", "O", "O", "O", "O", "O", "Y", "Y", "Y", "Y", "Y", "Y", "P", "P", "P", "O", "O", "O", "O", "O", "O", "O", "O", "O", "O", "O", "O", "O", "O", "O", "P", "P", "P", "O", "O", "O", "O", "O", "O", "O", "O", "O", "Y", "Y", "Y", "Y", "Y", "Y", "P", "P", "P", "O", "O", "O", "O", "O", "O", "O", "O", "O", "Pt", "Pt", "Pt", "Pt", "Pt", "Pt", "Pt", "Pt", "Pt", "Pt", "Pt", "Pt", "Pt", "Pt", "Pt", "Pt", "Pt", "Pt", "Pt", "Pt", "Pt", "Pt", "Pt", "Pt", "Pt", "Pt", "Pt", "Pt", "Pt", "Pt", "Pt", "Pt", "Pt", "Pt", "Pt", "Pt", "Pt", "Pt", "Pt", "Pt", "Pt", "Pt", "Pt", "Pt", "Pt", "Pt", "Pt", "Pt", "Pt", "Pt", "Pt", "Pt", "Pt", "Pt", "Pt", "Pt", "Pt", "Pt", "Pt", "Pt", "Pt", "Pt", "Pt", "Pt"], "positions_angstrom": [[-2.498, 10.314, 5.5], [-8.517, 10.314, 5.5], [-2.498, 3.437, 5.5], [-2.018, 6.876, 5.5], [-8.037, 6.876, 5.5], [4.0, 6.876, 5.5], [-1.488, 10.315, 6.621], [-7.507, 10.315, 6.621], [-1.488, 3.439, 6.621], [-4.031, 8.064, 6.608], [-10.05, 8.064, 6.608], [1.987, 8.064, 6.608], [-0.482, 9.127, 6.607], [-6.501, 9.127, 6.607], [-0.482, 2.251, 6.607], [-6.502, 4.627, 6.606], [-6.502, 11.503, 6.606], [-0.484, 4.627, 6.606], [-4.421, 10.315, 6.745], [1.598, 3.438, 6.745], [-4.421, 3.438, 6.745], [-6.113, 6.877, 6.743], [5.924, 6.877, 6.743], [-0.094, 6.877, 6.743], [-3.027, 6.876, 6.622], [-9.046, 6.876, 6.622], [2.992, 6.876, 6.622], [-4.032, 12.565, 6.609], [1.987, 5.688, 6.609], [-4.032, 5.688, 6.609], [-2.133, 6.876, 7.91], [-8.152, 6.876, 7.91], [3.885, 6.876, 7.91], [-2.38, 10.314, 7.911], [-8.399, 10.314, 7.911], [-2.38, 3.438, 7.911], [-5.48, 6.876, 8.936], [-11.499, 6.876, 8.936], [0.538, 6.876, 8.936], [-5.053, 10.316, 8.935], [0.966, 3.439, 8.935], [-5.053, 3.439, 8.935], [-4.514, 6.876, 10.14], [-10.533, 6.876, 10.14], [1.505, 6.876, 10.14], [-6.978, 4.644, 10.14], [-6.978, 11.52, 10.14], [-0.959, 4.644, 10.14], [-9.574, 5.671, 10.14], [2.463, 5.671, 10.14], [-3.556, 5.671, 10.14], [-3.556, 8.082, 10.14], [-9.574, 8.082, 10.14], [2.463, 8.082, 10.14], [-1.505, 6.876, 10.14], [-7.524, 6.876, 10.14], [4.514, 6.876, 10.14], [-3.009, 10.315, 10.14], [3.009, 3.438, 10.14], [-3.009, 3.438, 10.14], [-6.019, 10.315, 10.14], [-0.0, 3.438, 10.14], [-6.019, 3.438, 10.14], [-0.959, 9.109, 10.14], [-6.978, 9.109, 10.14], [-0.959, 2.233, 10.14], [-5.063, 10.321, 11.356], [0.965, 3.436, 11.35], [-5.057, 3.443, 11.354], [-5.475, 6.87, 11.354], [-11.498, 6.879, 11.349], [0.548, 6.869, 11.355], [-2.444, 10.334, 12.367], [-8.462, 10.334, 12.383], [-2.447, 3.444, 12.393], [-2.07, 6.845, 12.367], [-8.086, 6.86, 12.39], [3.949, 6.846, 12.382], [-1.442, 10.303, 13.53], [-7.487, 10.268, 13.574], [-1.425, 3.465, 13.543], [-4.025, 8.073, 13.509], [-10.049, 8.05, 13.542], [1.996, 8.093, 13.517], [-0.487, 9.103, 13.505], [-6.508, 9.085, 13.518], [-0.482, 2.252, 13.541], [-6.501, 4.626, 13.573], [-6.552, 11.489, 13.651], [-0.455, 4.657, 13.508], [-4.477, 10.291, 13.622], [1.564, 3.425, 13.616], [-4.455, 3.437, 13.646], [-6.078, 6.863, 13.645], [5.959, 6.877, 13.613], [-0.034, 6.884, 13.613], [-3.07, 6.873, 13.533], [-9.107, 6.836, 13.542], [2.974, 6.91, 13.575], [-4.059, 12.521, 13.504], [2.038, 5.689, 13.647], [-4.031, 5.675, 13.57], [-2.124, 6.905, 14.744], [-8.208, 6.783, 14.788], [3.926, 7.03, 14.772], [-2.387, 10.27, 14.742], [-8.44, 10.148, 14.77], [-2.322, 3.519, 14.791], [-2.06, 15.958, 16.747], [-3.269, 13.201, 16.719], [-4.428, 10.651, 16.758], [0.526, 15.008, 16.68], [-4.758, 16.743, 16.742], [-5.793, 14.214, 16.739], [-6.936, 11.691, 16.862], [-7.279, 17.758, 16.715], [-8.485, 14.997, 16.75], [-9.634, 12.386, 16.865], [-10.003, 18.504, 16.824], [-11.067, 15.953, 16.68], [-6.118, 20.306, 16.761], [-0.541, 12.461, 16.827], [-13.672, 16.731, 16.72], [-8.895, 21.139, 16.712], [-0.177, 16.758, 18.733], [-1.368, 14.244, 18.668], [-2.45, 11.575, 18.732], [-3.581, 8.968, 18.701], [-2.848, 17.6, 18.761], [-3.969, 15.048, 18.712], [-5.022, 12.488, 18.683], [-5.548, 18.462, 18.684], [-6.6, 15.9, 18.712], [-7.721, 13.344, 18.761], [-8.118, 19.377, 18.726], [-9.199, 16.71, 18.667], [-10.388, 14.194, 18.733], [-10.751, 20.22, 18.728], [-11.856, 17.604, 18.726], [-13.004, 15.101, 18.706], [-2.092, 15.9, 20.699], [-3.221, 13.322, 20.699], [-4.349, 10.743, 20.699], [0.541, 15.041, 20.699], [-4.725, 16.76, 20.699], [-5.854, 14.181, 20.699], [-6.982, 11.603, 20.699], [-7.358, 17.62, 20.699], [-8.487, 15.041, 20.699], [-9.616, 12.462, 20.699], [-9.992, 18.479, 20.699], [-11.12, 15.9, 20.699], [-6.23, 20.198, 20.699], [-0.587, 12.462, 20.699], [-13.754, 16.76, 20.699], [-8.863, 21.058, 20.699], [-0.211, 16.76, 22.662], [-1.34, 14.181, 22.662], [-2.468, 11.603, 22.662], [-3.597, 9.024, 22.662], [-2.844, 17.62, 22.662], [-3.973, 15.041, 22.662], [-5.101, 12.462, 22.662], [-5.478, 18.479, 22.662], [-6.606, 15.9, 22.662], [-7.735, 13.322, 22.662], [-8.111, 19.339, 22.662], [-9.239, 16.76, 22.662], [-10.368, 14.181, 22.662], [-10.744, 20.198, 22.662], [-11.873, 17.62, 22.662], [-13.001, 15.041, 22.662]]}, "structure_relaxed_by_DFT": {"cell_angstrom": [[6.019, 6.876, 0.0], [-12.038, 6.876, 0.0], [0.0, 0.0, 28.162]], "elements": ["O", "O", "O", "O", "O", "O", "P", "P", "P", "O", "O", "O", "O", "O", "O", "O", "O", "O", "Y", "Y", "Y", "Y", "Y", "Y", "P", "P", "P", "O", "O", "O", "O", "O", "O", "O", "O", "O", "O", "O", "O", "O", "O", "O", "P", "P", "P", "O", "O", "O", "O", "O", "O", "O", "O", "O", "Y", "Y", "Y", "Y", "Y", "Y", "P", "P", "P", "O", "O", "O", "O", "O", "O", "O", "O", "O", "O", "O", "O", "O", "O", "O", "P", "P", "P", "O", "O", "O", "O", "O", "O", "O", "O", "O", "Y", "Y", "Y", "Y", "Y", "Y", "P", "P", "P", "O", "O", "O", "O", "O", "O", "O", "O", "O", "Pt", "Pt", "Pt", "Pt", "Pt", "Pt", "Pt", "Pt", "Pt", "Pt", "Pt", "Pt", "Pt", "Pt", "Pt", "Pt", "Pt", "Pt", "Pt", "Pt", "Pt", "Pt", "Pt", "Pt", "Pt", "Pt", "Pt", "Pt", "Pt", "Pt", "Pt", "Pt", "Pt", "Pt", "Pt", "Pt", "Pt", "Pt", "Pt", "Pt", "Pt", "Pt", "Pt", "Pt", "Pt", "Pt", "Pt", "Pt", "Pt", "Pt", "Pt", "Pt", "Pt", "Pt", "Pt", "Pt", "Pt", "Pt", "Pt", "Pt", "Pt", "Pt", "Pt", "Pt"], "positions_angstrom": [[-2.498, 10.314, 5.5], [-8.517, 10.314, 5.5], [-2.498, 3.437, 5.5], [-2.018, 6.876, 5.5], [-8.037, 6.876, 5.5], [4.0, 6.876, 5.5], [-1.488, 10.315, 6.621], [-7.507, 10.315, 6.621], [-1.488, 3.439, 6.621], [-4.031, 8.064, 6.608], [-10.05, 8.064, 6.608], [1.987, 8.064, 6.608], [-0.482, 9.127, 6.607], [-6.501, 9.127, 6.607], [-0.482, 2.251, 6.607], [-6.502, 4.627, 6.606], [-6.502, 11.503, 6.606], [-0.484, 4.627, 6.606], [-4.421, 10.315, 6.745], [1.598, 3.438, 6.745], [-4.421, 3.438, 6.745], [-6.113, 6.877, 6.743], [5.924, 6.877, 6.743], [-0.094, 6.877, 6.743], [-3.027, 6.876, 6.622], [-9.046, 6.876, 6.622], [2.992, 6.876, 6.622], [-4.032, 12.565, 6.609], [1.987, 5.688, 6.609], [-4.032, 5.688, 6.609], [-2.133, 6.876, 7.91], [-8.152, 6.876, 7.91], [3.885, 6.876, 7.91], [-2.38, 10.314, 7.911], [-8.399, 10.314, 7.911], [-2.38, 3.438, 7.911], [-5.48, 6.876, 8.936], [-11.499, 6.876, 8.936], [0.538, 6.876, 8.936], [-5.053, 10.316, 8.935], [0.966, 3.439, 8.935], [-5.053, 3.439, 8.935], [-4.514, 6.876, 10.14], [-10.533, 6.876, 10.14], [1.505, 6.876, 10.14], [-6.978, 4.644, 10.14], [-6.978, 11.52, 10.14], [-0.959, 4.644, 10.14], [-9.574, 5.671, 10.14], [2.463, 5.671, 10.14], [-3.556, 5.671, 10.14], [-3.556, 8.082, 10.14], [-9.574, 8.082, 10.14], [2.463, 8.082, 10.14], [-1.505, 6.876, 10.14], [-7.524, 6.876, 10.14], [4.514, 6.876, 10.14], [-3.009, 10.315, 10.14], [3.009, 3.438, 10.14], [-3.009, 3.438, 10.14], [-6.019, 10.315, 10.14], [0.0, 3.438, 10.14], [-6.019, 3.438, 10.14], [-0.959, 9.109, 10.14], [-6.978, 9.109, 10.14], [-0.959, 2.233, 10.14], [-5.058, 10.325, 11.348], [0.97, 3.439, 11.342], [-5.054, 3.445, 11.348], [-5.479, 6.87, 11.348], [-11.503, 6.876, 11.342], [0.543, 6.866, 11.349], [-2.447, 10.343, 12.344], [-8.467, 10.352, 12.364], [-2.458, 3.457, 12.37], [-2.071, 6.852, 12.345], [-8.079, 6.861, 12.368], [3.95, 6.842, 12.364], [-1.444, 10.306, 13.504], [-7.484, 10.27, 13.544], [-1.423, 3.468, 13.507], [-4.032, 8.083, 13.48], [-10.054, 8.062, 13.494], [1.984, 8.105, 13.469], [-0.487, 9.11, 13.477], [-6.503, 9.09, 13.471], [-0.482, 2.256, 13.493], [-6.508, 4.633, 13.557], [-6.555, 11.494, 13.642], [-0.46, 4.664, 13.479], [-4.477, 10.306, 13.615], [1.564, 3.434, 13.622], [-4.454, 3.446, 13.648], [-6.083, 6.872, 13.647], [5.957, 6.887, 13.624], [-0.042, 6.891, 13.62], [-3.075, 6.886, 13.504], [-9.112, 6.85, 13.507], [2.966, 6.926, 13.543], [-4.058, 12.53, 13.48], [2.037, 5.701, 13.642], [-4.031, 5.683, 13.556], [-2.126, 6.927, 14.712], [-8.218, 6.815, 14.756], [3.913, 7.071, 14.741], [-2.396, 10.26, 14.71], [-8.433, 10.126, 14.742], [-2.317, 3.502, 14.758], [-2.066, 15.939, 16.691], [-3.273, 13.221, 16.67], [-4.424, 10.69, 16.742], [0.532, 15.028, 16.679], [-4.753, 16.733, 16.699], [-5.801, 14.206, 16.701], [-6.935, 11.681, 16.783], [-7.274, 17.729, 16.664], [-8.484, 15.004, 16.687], [-9.638, 12.384, 16.78], [-10.016, 18.48, 16.774], [-11.081, 15.92, 16.674], [-6.126, 20.258, 16.743], [-0.534, 12.464, 16.774], [-13.691, 16.745, 16.683], [-8.888, 21.084, 16.688], [-0.205, 16.754, 18.677], [-1.367, 14.213, 18.616], [-2.462, 11.581, 18.654], [-3.584, 8.983, 18.648], [-2.847, 17.61, 18.672], [-3.958, 15.044, 18.648], [-5.046, 12.493, 18.653], [-5.522, 18.445, 18.65], [-6.607, 15.895, 18.647], [-7.72, 13.331, 18.672], [-8.102, 19.359, 18.655], [-9.195, 16.726, 18.613], [-10.358, 14.186, 18.676], [-10.74, 20.215, 18.674], [-11.859, 17.602, 18.674], [-12.994, 15.084, 18.648], [-2.092, 15.898, 20.59], [-3.22, 13.319, 20.59], [-4.349, 10.741, 20.59], [0.542, 15.038, 20.59], [-4.725, 16.758, 20.59], [-5.853, 14.179, 20.59], [-6.982, 11.6, 20.59], [-7.358, 17.617, 20.59], [-8.487, 15.038, 20.59], [-9.615, 12.46, 20.59], [-9.991, 18.477, 20.59], [-11.12, 15.898, 20.59], [-6.23, 20.196, 20.59], [-0.587, 12.46, 20.59], [-13.753, 16.758, 20.59], [-8.863, 21.055, 20.59], [-0.211, 16.758, 22.552], [-1.339, 14.179, 22.552], [-2.468, 11.6, 22.552], [-3.596, 9.022, 22.552], [-2.844, 17.617, 22.552], [-3.972, 15.038, 22.552], [-5.101, 12.46, 22.552], [-5.477, 18.477, 22.552], [-6.606, 15.898, 22.552], [-7.734, 13.319, 22.552], [-8.11, 19.336, 22.552], [-9.239, 16.758, 22.552], [-10.368, 14.179, 22.552], [-10.744, 20.196, 22.552], [-11.872, 17.617, 22.552], [-13.001, 15.038, 22.552]]}, "run_times": ["search of a film's placings with PET-MAD (172 atoms): 192 s on 16 vCPUs (AMD EPYC).", "r²SCAN+rVV10 relaxation of a slab, 5 runs (64 to 172 atoms): 50 to 390 s each on 16 vCPUs (AMD EPYC, Intel Xeon).", "r²SCAN+rVV10 levels of a slab (172 atoms): 164 s on 16 vCPUs (AMD EPYC)."]}